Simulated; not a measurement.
{"formula": "Sr2MgBiP", "space_group": "Cmc2_1", "property": "spin–orbit splittings at the band edges", "method": {"name": "r²SCAN with spin–orbit coupling", "program": "dft", "known_error": "In our tests on 11 semiconductors with no atom heavier than tellurium, r²SCAN's split-off energies were typically 5% under the measured ones (in Carrier and Wei, arXiv:cond-mat/0403409), while its gaps are usually too narrow, and its spin splittings have had only one test against measurement (Sakano et al., arXiv:1205.3005)."}, "notes": ["The bands, and so the gap, were made self-consistent with spin–orbit coupling, with no atom moved.", "Coordinates of k are in the reciprocal axes of the conventional cell.", "The remaining notes are on the crystal's structure and ground state.", "Without spin–orbit coupling, the gap in r²SCAN+rVV10 of a compound of Pb, Bi or Po can be far wider than the real one, as it is in PbTe and Bi₂Te₃.", "With spin–orbit coupling a gap in r²SCAN+rVV10 is usually too narrow, so it needn't be nearer the real one than the gap without."], "structure": {"cell": {"a": 4.61, "b": 17.952, "c": 7.298}, "sites": [["Sr", "4a", 0, 0.0231, 0], ["Sr", "4a", 0, 0.1891, 0.2818], ["Mg", "4a", 0, 0.4083, 0.1444], ["Bi", "4a", 0, 0.1749, 0.7551], ["P", "4a", 0, 0.4454, 0.7905]], "relaxed_in": "r²SCAN+rVV10", "starting_structure": "a calculated one from the Open Quantum Materials Database"}, "values": {"r²SCAN_gap_without_the_coupling_eV": 1.14, "r²SCAN_gap_with_the_coupling_eV": 0.79, "valence_top_at": "near k = (0.01, 0, 0)", "conduction_bottom_at": "zone-boundary point k = (0, 1, 0)", "valence_spin_splitting_meV": 7, "valence_spin_splitting_coefficient_α_eV_Å": 0.49, "conduction_spin_splitting_meV": 0, "conduction_spin_splitting_coefficient_α_eV_Å": "under 0.05"}, "ground_state": {"method": "r²SCAN+rVV10", "program": "dft", "energy_above_hull_meV_per_atom": 68, "magnetic_order": "none"}, "notes_on_the_results": {"notes": ["Without the coupling, the valence edge at Γ has three levels within 234 meV. With it, the second pair of levels there lies 205 meV lower than the first, and the third 755 meV lower. The closest fit to one threefold level has a split-off energy of 631 meV. That doesn't count as a value, since without the coupling another level lies 505 meV lower, and the coupling here may be strong enough to mingle the two.", "Without the coupling, the conduction edge isn't a threefold level that lies clear of the other bands, so it gets no split-off energy.", "Spins at the valence edge: the band's two branches lie 6.9 meV apart. The edge lies 0.007 Å⁻¹ from Γ, where time reversal makes them meet, and 1.9 meV higher than the band there. Near Γ they part by 2αk, with a linear coefficient α of 0.49 eV Å along [1 0 0], 0.07 along [0 1 0], and next to nothing at right angles to both. The spins keep mostly to one axis, along [0 1 0]. Their component along it makes up 100% of their squared length, with each direction of k weighted by its splitting squared.", "Spins at the conduction edge: the band's two branches lie within 1 meV of each other. Near the zone-boundary point k = (0, 1, 0) they have no splitting that is linear in k, or one with a coefficient under 0.05 eV Å."]}, "run_times": {"this_property": ["r²SCAN single point, 2 runs (10 atoms): 13 s (36 k-points) and 23 s (160 k-points) on 4 vCPUs (AMD EPYC).", "r²SCAN single point with band energies, 3 runs (10 atoms, 36 k-points): from 18 s (bands at 8 k-points) to 50 s (bands at 62 k-points) on 4 vCPUs (Intel Xeon), summing to 98 s.", "r²SCAN+SOC single point with band energies (10 atoms, 36 k-points, with a search for the band edges): 4.9 min on 16 vCPUs (AMD EPYC).", "Together these used 88 vCPU-minutes."]}}